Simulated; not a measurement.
{"formula": "MnAl2O4", "space_group": "Imma", "property": "Bader charges", "method": {"name": "r²SCAN+U (U = 1.7 eV on Mn), with Bader's analysis of the density", "program": "our DFT code", "known_error": "In our tests on over 100 crystals, our DFT code's and VASP's mean charges of an element differed by 0.01 e in the median, and by about 0.3 e at most, in perchlorates, where our DFT code's match a calculation with all the electrons."}, "notes": ["A Bader charge is not an oxidation state: in a salt it's usually smaller, and in an alloy it also counts how the atoms share the space.", "Our own script averages the atoms' charges, and gives any maximum of the density on a bond between two like atoms of a non-metal or metalloid to those atoms.", "The remaining notes are on the crystal's structure and ground state.", "In our tests on oxides of divalent Mn or Ni, the gap in r²SCAN with a U was mostly too narrow, by up to 1.8 eV.", "r²SCAN+U can choose the wrong magnetic order, or give one to a crystal that really has none."], "structure": {"cell": {"a": 5.682, "b": 5.88, "c": 8.263}, "sites": [["Mn", "4c", 0.25, 0.25, 0.25], ["Al", "4a", 0, 0, 0], ["Al", "4e", 0, 0.25, 0.6381], ["O", "8h", 0, 0.0119, 0.7714], ["O", "8i", 0.236, 0.25, 0.9915]], "relaxed_in": "r²SCAN+U (U = 1.7 eV on Mn)", "starting_structure": "a guess, made by putting other elements into another crystal's structure, and relaxing or resizing it with learned potentials"}, "values": {"mean_charges_e": {"Mn": 1.5, "Al": 2.57, "O": -1.66}, "mean_basin_volumes_Å3": {"Mn": 8.7, "Al": 3.6, "O": 13.3}}, "ground_state": {"method": "r²SCAN+U", "program": "our DFT code", "energy_above_hull_meV_per_atom": 125, "magnetic_order": "antiferromagnetic"}, "notes_on_the_results": {"notes": ["The remaining notes are on the crystal's structure and ground state.", "The crystal lies 125 meV per atom above another structure of this formula, one from the Materials Project in space group Fd-3m."]}, "run_times": {"this_property": ["Our DFT code, r²SCAN+U single point with Bader charges (28 atoms, 150 k-points, spin-polarised): 32 s on 16 vCPUs (AMD EPYC)."]}}